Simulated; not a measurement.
{"formula": "Li3CrV4O8", "space_group": "C2/m", "property": "magnetic ground state among collinear orders", "method": {"name": "r²SCAN+U (U = 1 eV on Cr and 1 eV on V)", "program": "dft", "known_error": "On oxides and halides with a U in our tests, it told rightly whether a magnet has a net moment or is an antiferromagnet in 158 of 184, missed measured ordered moments by 0.3 μB on average, and gave an order to 10 of 11 that really have none. Its competing phases and elements may have used any of our builds. Put on one zero, their energies agreed within 0.13 meV per atom in nine of ten, but about one magnetic run in fifty ended in another state."}, "notes": ["The moments are spins alone, and a site's is that within a sphere whose radius is about 0.4 of its atom's shortest bond.", "A label such as V1 counts that element's sites, in the structure's order.", "In our tests on oxides, the gap in r²SCAN with a U missed measured ones by 0.5 eV on average, and was about as often too wide as too narrow."], "caution": "Some of these results are doubtful; see the notes after them.", "structure": {"cell": {"a": 10.193, "b": 5.965, "c": 5.911, "beta": 125.5}, "sites": [["Li", "2a", 0, 0, 0], ["Li", "4f", 0.25, 0.25, 0.5], ["Cr", "2d", 0, 0.5, 0.5], ["V", "2b", 0, 0.5, 0], ["V", "2c", 0, 0, 0.5], ["V", "4e", 0.25, 0.25, 0], ["O", "4i", 0.25, 0, 0.7617], ["O", "4i", 0.259, 0, 0.2527], ["O", "8j", 0.0043, 0.2594, 0.7439]], "relaxed_in": "r²SCAN+U (U = 1 eV on Cr and 1 eV on V)", "starting_structure": "a calculated one from the Materials Project"}, "values": {"magnetic_order": "ferrimagnetic", "kind_of_order_is_decided_in_this_method": true, "net_moment_μB_per_formula_unit": 3.0, "magnetisation_T": 0.24, "site_moments_μB": {"Cr": 2.42, "V1": -1.98, "V2": 1.98, "V3": [1.67, -1.62]}, "list_of_orders": [{"order": "the ground state's order (spins opposed in half of the V1–V3 pairs at 2.97 Å, half of the Cr–V3 pairs at 2.98 Å, half of the V2–V3 pairs at 2.98 Å, all of the Cr–V1 pairs at 2.99 Å, none of the Cr–V2 pairs at 3.01 Å, all of the V1–V2 pairs at 4.17 Å and all at 4.24 Å)", "energy_meV_per_magnetic_atom": -95}, {"order": "spins opposed in half of the V1–V3 pairs at 2.97 Å, half of the Cr–V3 pairs at 2.98 Å, half of the V2–V3 pairs at 2.98 Å, none of the Cr–V1 pairs at 2.99 Å, all of the Cr–V2 pairs at 3.01 Å, all of the V1–V2 pairs at 4.17 Å and all at 4.24 Å", "energy_meV_per_magnetic_atom": -91}, {"order": "spins opposed in none of the V1–V3 pairs at 2.97 Å, all of the Cr–V3 pairs at 2.98 Å, all of the V2–V3 pairs at 2.98 Å, all of the Cr–V1 pairs at 2.99 Å, none of the Cr–V2 pairs at 3.01 Å, all of the V1–V2 pairs at 4.17 Å and all at 4.24 Å", "energy_meV_per_magnetic_atom": -88}, {"order": "Cr opposed to V (spins opposed in none of the V1–V3 pairs at 2.97 Å, all of the Cr–V3 pairs at 2.98 Å, none of the V2–V3 pairs at 2.98 Å, all of the Cr–V1 pairs at 2.99 Å, all of the Cr–V2 pairs at 3.01 Å, none of the V1–V2 pairs at 4.17 Å and none at 4.24 Å)", "energy_meV_per_magnetic_atom": -50}, {"order": "parallel spins", "energy_meV_per_magnetic_atom": 0}]}, "ground_state": {"method": "r²SCAN+U", "program": "dft", "energy_above_hull_meV_per_atom": 10}, "notes_on_the_results": {"notes": ["By their coarse meshes of k-points, the list's energies can be several meV off.", "Spins are opposed in half of the Cr–V3 pairs at 2.95 Å and in half of the V2–V3 pairs at 2.95 Å. The pairs that O bridges at over 140° are V–O–V at 4.15 Å (176°) and 4.20 Å (175°), all opposed.", "This is the lowest state found from 29 collinear starts. The list's distances and energies, per Cr or V atom, are from rougher runs with fewer k-points, on the structure relaxed from parallel spins. With the two compared states relaxed and with the full k-points, this state lies 110 meV per Cr or V atom below parallel spins. The list leaves out further states, from −82 up.", "In its magnetic order, a distortion strains the crystal by up to 0.9% and shifts atoms by up to 0.01 Å, which is averaged out in the structure that is given.", "The electrons with a U may settle in several states, and this is the lowest that a search found in this cell."]}}